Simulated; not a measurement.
{"formula": "VMnP", "space_group": "P-62m", "property": "plasma frequency and Fermi velocity", "method": {"name": "r²SCAN", "program": "The DFT code and BoltzTraP2 26.3.1", "known_error": "In our tests on 28 metals, its plasma frequencies missed the measured ones by 13% in the median and were mostly too high, most of all in the magnets Fe and FeSn, at 1.7 and 2.6 times the measured."}, "notes": ["BoltzTraP2 interpolated the bands from 800 irreducible k-points. The sums over the Fermi surface are at 300 K, without spin–orbit coupling. The plasma frequency is Drude's, unscreened. All electrons are taken to have one mean free path λ, which isn't calculated. Correlations that make electrons heavier are left out.", "These are the figures of the magnetic order that is given, and can change much with that order.", "The remaining notes are on the crystal's structure and ground state.", "r²SCAN can give a metal moments that are too large, or that the real one lacks, and can choose the wrong order."], "caution": "The crystal's structure or ground state is in some doubt; see the notes after the results.", "values": {"plasma_frequency_eV": 2.18, "rms_fermi_velocity_1e5_m_per_s": 2.08, "resistivity_times_mean_free_path_1e-16_ohm_m2": 22.8, "lowest_plasma_frequency_eV": 2.0, "highest_plasma_frequency_eV": 2.52, "resistivity_times_mean_free_path_along_best_axis_1e-16_ohm_m2": 17.0, "resistivity_times_mean_free_path_along_worst_axis_1e-16_ohm_m2": 27.5, "spin_polarisation_of_current_percent": -2}, "structure": {"cell": {"a": 6.128, "c": 3.336}, "sites": [["V", "3f", 0.4081, 0, 0], ["Mn", "3g", 0.7447, 0, 0.5], ["P", "1a", 0, 0, 0], ["P", "2d", "1/3", "2/3", 0.5]], "relaxed_in": "r²SCAN", "starting_structure": "a calculated one from the Open Quantum Materials Database"}, "ground_state": {"method": "r²SCAN", "program": "dft", "energy_above_hull_meV_per_atom": 10, "magnetic_order": "ferrimagnetic"}, "notes_on_the_results": {"notes": ["The plasma frequency is 2.00 eV in the ab plane and 2.52 along c, with a root mean square of 2.18.", "The resistivity times λ is 27.5 × 10⁻¹⁶ Ω m² in the ab plane and 17.0 along c, with a harmonic mean of 22.8.", "The mean plasma frequency is 1.53 eV for the majority spin and 1.56 eV for the minority spin, which add in squares. In these sums the two spins have 0.28 and 0.23 states per eV and atom, with root-mean-square velocities of 1.97 and 2.20 × 10⁵ m/s. With one relaxation time, the current's spin polarisation is 2%, in favour of the minority spin.", "The remaining notes are on the crystal's structure and ground state.", "The crystal lies 10 meV per atom above another structure of this formula, one built by analogy with a form of VFeP, in space group Pnma.", "A non-collinear magnetic order, of which none was calculated, is likely to be lower.", "In its magnetic order, a distortion shifts atoms by up to 0.04 Å, which is averaged out in the structure that is given."]}, "run_times": {"this_property": ["r²SCAN single point with band energies, 5 runs (9 atoms, 792 k-points, spin-polarised): from 23 s (bands at 129 k-points) to 44 s (bands at 800 k-points) on 16 vCPUs (AMD EPYC), summing to 2.7 min.", "BoltzTraP2, band interpolation and Boltzmann transport, 3 runs (9 atoms, 12 bands): from 4 s (129 irreducible k-points) to 7 s (800 irreducible k-points) on 4 vCPUs (AMD EPYC), summing to 16 s.", "Together these used 45 vCPU-minutes."]}}